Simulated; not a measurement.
{"formula": "CaAu8In2", "space_group": "C2/m", "property": "relaxed structure and formation energy", "method": {"name": "r²SCAN", "program": "dft", "known_error": "On alloys and other crystals with few anions or none in our tests, it missed measured formation enthalpies by 0.05 eV per atom and volumes by 1.5% on average. Its competing phases and elements may have used any of our builds. Put on one zero, their energies agreed within 0.13 meV per atom in nine of ten, but about one magnetic run in fifty ended in another state."}, "notes": ["A learned potential took the relaxation's first steps, and DFT finished it. No distortion of lower symmetry was looked for, except any that an order of spins or orbitals brings, so the crystal may be unstable against one.", "The values with spin–orbit coupling rest on a further run, with no atom moved. All the others leave it out.", "The hull is built from a list of measured and predicted phases of these elements, in the same method. Most of those were relaxed by a learned potential and then loosely by DFT, which in a few left the potential's cell as it was.", "In our tests the cohesive energies of 22 transition metals missed by 0.4 eV per atom on average, and a compound carries its elements' errors in proportion.", "The states at the Fermi level are averaged over about 0.1 eV.", "A label such as Au1 counts that element's sites, in the structure's order.", "The formation energy is relative to fcc Ca, fcc Au and tetragonal In.", "Our list of phases has no other structure of this formula, so none was compared."], "values": {"formation_energy_eV_per_atom": -0.285, "energy_above_hull_meV_per_atom": 64, "cohesive_energy_eV_per_atom": 3.4, "band_gap_eV": 0.0, "states_at_fermi_level_per_eV_per_atom": 0.25, "unenhanced_sommerfeld_coefficient_mJ_per_K2_per_mol_of_atoms": 0.58, "density_g_per_cm3": 14.66, "volume_Å3_per_atom": 19.0, "magnetic_order": "none", "formation_energy_with_spin_orbit_eV_per_atom": -0.281, "band_gap_with_spin_orbit_eV": 0.0, "states_at_fermi_level_with_spin_orbit_per_eV_per_atom": 0.25, "dimensions_of_bonding": 3, "is_polar": false, "nearest_neighbours_Å": {"Au–In": 2.86, "Ca–Au": 2.97}, "neighbours": {"Ca": "12 Au at 2.97 to 3.05 Å [cuboctahedron]", "Au1": "3 In (2 at 2.88 and 1 at 3.23 Å), 8 Au at 2.94 to 3.14 Å and 1 Ca at 3.04 Å [cuboctahedron]", "Au2": "3 In (1 at 2.86 and 2 at 2.91 Å), 8 Au at 2.96 to 3.14 Å and 1 Ca at 2.97 Å [cuboctahedron]", "Au3": "3 In (2 at 2.91 and 1 at 2.97 Å), 7 Au at 2.94 to 3.20 Å and 2 Ca at 3.05 Å [cuboctahedron]", "Au4": "1 In at 2.92 Å, 9 Au at 2.93 to 3.20 Å and 2 Ca at 3.00 Å [cuboctahedron]", "In": "10 Au at 2.86 to 3.23 Å and 2 In at 3.35 Å [cuboctahedron]"}, "lowest_mixture_of_other_formulas": [{"formula": "CaAu6", "space_group": "C2/c", "share_of_atoms": 0.636, "formation_energy_eV_per_atom": -0.388, "structure_is_from": "OQMD"}, {"formula": "AuIn", "space_group": "Cmcm", "share_of_atoms": 0.364, "formation_energy_eV_per_atom": -0.28, "structure_is_from": "our own calculations"}], "energy_above_that_mixture_meV_per_atom": 64}, "structure": {"cell": {"a": 15.513, "b": 4.135, "c": 6.836, "beta": 107.56}, "sites": [["Ca", "2a", 0, 0, 0], ["Au", "4i", 0.0944, 0, 0.4595], ["Au", "4i", 0.1769, 0, 0.9167], ["Au", "4i", 0.3567, 0, 0.7939], ["Au", "4i", 0.4589, 0, 0.2768], ["In", "4i", 0.2807, 0, 0.3402]], "relaxed_in": "r²SCAN", "before_relaxation": {"source": "a calculated one from the Alexandria database", "space_group": "C2/m", "cell": {"a": 15.393, "b": 4.273, "c": 6.847, "beta": 107.3}, "sites": [["Ca", "2a", 0, 0, 0], ["Au", "4i", 0.0941, 0, 0.4617], ["Au", "4i", 0.1798, 0, 0.9133], ["Au", "4i", 0.3593, 0, 0.8005], ["Au", "4i", 0.458, 0, 0.2741], ["In", "4i", 0.2783, 0, 0.3446]]}}, "notes_on_the_results": {"notes": ["No lower state came from starting with parallel spins."]}, "run_times": {"relaxation_and_ground_state": ["The learned potential PET-MAD, first guess at the structure, which DFT may not use (11 atoms): 18 s on 4 vCPUs (Intel Xeon).", "r²SCAN single point, 2 runs (11 atoms): 23 s (48 k-points, spin-polarised) and 27 s (160 k-points, light settings) on 4 vCPUs (Intel Xeon).", "r²SCAN single point, 3 runs (11 atoms): from 10 s (160 k-points, spin-polarised, light settings) to 29 s (432 k-points) on 16 vCPUs, summing to 51 s.", "r²SCAN relaxation, 2 runs (11 atoms): 20 s (432 k-points, 8 steps) and 24 s (200 k-points, 6 steps) on 16 vCPUs.", "r²SCAN single point with band energies (11 atoms, 225 k-points, bands at 296 k-points): 53 s on 16 vCPUs (Intel Xeon).", "r²SCAN single point with density of states (11 atoms, 135 k-points, 1,080-point k-mesh for the density of states): 14 s on 16 vCPUs (Intel Xeon).", "r²SCAN+SOC single point with density of states (11 atoms, 135 k-points, 1,080-point k-mesh for the density of states): 1.9 min on 16 vCPUs (Intel Xeon).", "Together these used 78 vCPU-minutes."]}}